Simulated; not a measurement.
{"subject": "Diffusion of Ti along the coincidence interface of Cu(111) with Ti(0001)", "series": ["Solutes and the host's own atoms diffusing along the coincidence interface of Cu(111) with Ti(0001), in which the moving element changes", "Diffusion of Ti along interfaces of Cu (fcc), in which the liner or cap changes"], "method": "Plane-wave PAW r²SCAN, at a cutoff of 450 eV, with no spin–orbit coupling, zero-point energy, tunnelling or entropy. The periodic cell has 120 sites and one defect, 8.8 Å from its images. Its size is fixed, as are the atoms at its second interface, 14.7 Å away through the Cu and 9.2 Å on the other side. The perfect crystal's cell has 108 sites, and meshes that are about as dense. A learned potential proposed the defect's forms and the hops between them, some of several atoms at once, from 4.5 Å into the Cu, where heights are negative, to 1.0 Å beyond the interface. The guest wasn't tried on the sites of the Ti or inside that, where it may lie lower. An optimiser of ours then relaxed on r²SCAN's forces the forms that might be lowest, and the forms and saddles of the lowest routes, aiming at 0.03 eV/Å, on 6 k-points and with a Gaussian smearing of 0.25 eV. It passed by those of the host's hops that the potential, corrected by the case's DFT results, put about 0.3 eV or more under their route's top. Hops in which atoms pass from site to site in a ring round the cell were left out. Each relaxed hop was traced from end to end, in steps that move no atom by more than about 1 Å, so a short one may have no points but its ends and its top. No frequencies were calculated. Each energy is a single point on 35 k-points, with a search for lower electronic states, extrapolated from a smearing of 0.15 eV. There the program solves a few k-points and interpolates to the rest, and the search's trials take a coarser mesh. The other methods are such single points on r²SCAN's deciding structures, on 35 k-points, scaled to their own volume of Cu: PBEsol (360 eV, lengths × 0.9964) and RPBE (360 eV, lengths × 1.0269). Lengths, charges and moments are r²SCAN's. A route is a chain of hops that carries Ti on without end, at least partly along the named direction, and its migration barrier is its highest point over that defect's lowest form. A guest and its vacancy or extra atom travel together, within about half the cell's width, so routes on which they part are left out. Each activation energy counts from the lowest state in its own cell, so where the interface binds the mover it can have a higher one than the crystal and still carry more. An activation energy adds the cost of forming that defect from the lowest state of Ti in the same cell, with the host's atoms taken from or given to the perfect crystal.", "known_errors": "In random cases without a gap, a second search, twice as hard and on another potential, changed the easiest direction's value by 0.03 eV on average (2% of the mean value), and by over 0.1 eV in 4 of 32, and the other direction's by 0.02 eV on average (1% of the mean value), and by over 0.1 eV in 3 of 32. In tests, mostly of metals' grain boundaries, a new search in a cell of about twice the area changed the easiest direction's value by 0.15 eV on average (8% of the mean value), and by over 0.1 eV in 7 of 12, and the other direction's by 0.13 eV on average (6% of the mean value), and by over 0.1 eV in 3 of 11. One ordered boundary or interface at 0 K isn't a real one, which is more disordered and has many routes.", "lab_check": "This sort missed its lab check, of activation energies along wires' interfaces. Differences between liners or caps were off by 0.39 eV, or 128% of their measured size. Real liners and caps are often amorphous, and ours are crystals.", "clean_interface": {"method": "r²SCAN", "surface_cells_of_wire_and_partner": [4, 3], "angle_between_their_shortest_lattice_vectors_deg": 30.0, "wire_strain_percent": 0, "partner_principal_strains_percent": [-0.6, -0.6], "wire_thickness_A": 14.7, "partner_thickness_A": 9.2, "wire_atoms_in_a_full_layer": 12, "wire_atoms_added_at_the_interface": 0, "wires_outer_layers": [{"atoms": 12, "spacing_from_the_partners_first_layer_A": 2.27}], "pairs_across_the_interface": {"Cu-Ti": {"shortest_A": 2.49, "within_3.5_A": {"pairs_per_nm2": 54.2, "mean_A": 2.88}}}, "work_of_separation_J_m2": 3.37, "work_of_parting_one_layer_within_the_wire_J_m2": 2.93, "found_by": "learned potentials' searches over translations and the number of the wire's atoms, with the lowest forms relaxed in r²SCAN. The orientation and termination were chosen, and the interface was kept sharp."}, "doubts": ["Some of these results are doubtful; see the notes after them."], "in_the_perfect_crystal": [{"defect": "Ti on a site", "searched": {"PET-MAD": {"starts": 5, "forms": 1}, "r²SCAN": {"forms": 1}}, "forms": [{"form": "A", "Ti": {"neighbours_A": {"Cu": [2.57, 2.57, 2.57, 2.57, 2.57, 2.57, 2.57, 2.57, 2.57, 2.57, 2.57, 2.58]}, "next_atom_beyond_those_A": 3.57, "Voronoi_volume_A3": 12.0, "from_the_nearest_Cu_site_A": 0.0, "Bader_charge_e": 1.39, "moment_muB": 0.0}, "over_the_lowest_form_eV": {"r²SCAN": 0.0}}], "lowest_form_over_the_lowest_state_of_Ti_here_eV": {"r²SCAN": 0.0, "PBEsol": 0.0, "RPBE": 0.0}}, {"defect": "Ti in place of Cu, with one Cu vacancy", "searched": {"PET-MAD": {"starts": 20, "forms": 7, "paths": 17}, "r²SCAN": {"forms": 7, "paths": 2, "further_tops_looked_at": 5}}, "forms": [{"form": "A", "Ti": {"neighbours_A": {"Cu": [2.57, 2.57, 2.57, 2.57, 2.57, 2.57, 2.57, 2.57, 2.58, 2.58, 2.58, 2.58]}, "next_atom_beyond_those_A": 3.56, "Voronoi_volume_A3": 12.1, "from_the_nearest_Cu_site_A": 0.0, "Bader_charge_e": 1.39, "moment_muB": 0.0}, "emptiest_Cu_site_before_it_was_emptied": {"neighbours_A": {"Cu": [2.53, 2.53, 2.53, 2.53, 2.53, 2.53, 2.53, 2.53, 2.53, 2.53, 2.53, 2.53]}, "next_atom_beyond_those_A": 3.58, "Voronoi_volume_A3": 11.4}, "nearest_atom_to_that_site_now_A": 2.48, "Ti_to_that_A": 6.69, "over_the_lowest_form_eV": {"r²SCAN": 0.0}}, {"form": "B", "Ti": {"neighbours_A": {"Cu": [2.52, 2.53, 2.53, 2.53, 2.56, 2.56, 2.63, 2.63, 2.63, 2.63, 2.67]}, "next_atom_beyond_those_A": 3.39, "Voronoi_volume_A3": 13.3, "from_the_nearest_Cu_site_A": 0.17, "Bader_charge_e": 1.39, "moment_muB": 0.0}, "emptiest_Cu_site_before_it_was_emptied": {"neighbours_A": {"Cu": [2.53, 2.53, 2.53, 2.53, 2.53, 2.53, 2.53, 2.53, 2.53, 2.53, 2.53, 2.53]}, "next_atom_beyond_those_A": 3.58, "Voronoi_volume_A3": 11.4}, "nearest_atom_to_that_site_now_A": 2.36, "Ti_to_that_A": 2.36, "over_the_lowest_form_eV": {"r²SCAN": 0.01}}, {"form": "C", "Ti": {"neighbours_A": {"Cu": [2.57, 2.57, 2.57, 2.57, 2.57, 2.57, 2.57, 2.57, 2.57, 2.57, 2.58, 2.58]}, "next_atom_beyond_those_A": 3.56, "Voronoi_volume_A3": 12.0, "from_the_nearest_Cu_site_A": 0.0, "Bader_charge_e": 1.38, "moment_muB": 0.0}, "emptiest_Cu_site_before_it_was_emptied": {"neighbours_A": {"Cu": [2.53, 2.53, 2.53, 2.53, 2.53, 2.53, 2.53, 2.53, 2.53, 2.53, 2.53, 2.53]}, "next_atom_beyond_those_A": 3.58, "Voronoi_volume_A3": 11.4}, "nearest_atom_to_that_site_now_A": 2.49, "Ti_to_that_A": 5.65, "over_the_lowest_form_eV": {"r²SCAN": 0.05}}, {"form": "D", "Ti": {"neighbours_A": {"Cu": [2.56, 2.56, 2.57, 2.57, 2.57, 2.57, 2.57, 2.57, 2.57, 2.57, 2.57, 2.57]}, "next_atom_beyond_those_A": 3.56, "Voronoi_volume_A3": 12.0, "from_the_nearest_Cu_site_A": 0.01, "Bader_charge_e": 1.38, "moment_muB": 0.0}, "emptiest_Cu_site_before_it_was_emptied": {"neighbours_A": {"Cu": [2.53, 2.53, 2.53, 2.53, 2.53, 2.53, 2.53, 2.53, 2.53, 2.53, 2.53, 2.53]}, "next_atom_beyond_those_A": 3.58, "Voronoi_volume_A3": 11.4}, "nearest_atom_to_that_site_now_A": 2.49, "Ti_to_that_A": 3.58, "over_the_lowest_form_eV": {"r²SCAN": 0.07}}], "lowest_form_over_the_lowest_state_of_Ti_here_eV": {"r²SCAN": 1.14, "PBEsol": 1.23, "RPBE": 0.98}, "main_hops": [{"hop": 1, "between_forms": ["B", "B"], "atoms_that_move_A": [["Ti", 2.19]], "Ti_at_the_top": {"neighbours_A": {"Cu": [2.41, 2.41, 2.41, 2.41, 2.75, 2.75, 2.75, 2.76]}, "next_atom_beyond_those_A": 3.28, "Voronoi_volume_A3": 14.9, "Bader_charge_e": 1.4, "moment_muB": 0.33}, "top_over_its_two_ends_eV": {"r²SCAN": [0.57, 0.57]}, "top_over_the_lowest_form_eV": {"r²SCAN": 0.57}}, {"hop": 2, "between_forms": ["D", "B"], "atoms_that_move_A": [["Cu", 2.42]], "Cu_at_the_top": {"neighbours_A": {"Cu": [2.33, 2.33, 2.35, 2.35, 2.67, 2.74, 2.76], "Ti": [2.69]}, "next_atom_beyond_those_A": 3.25, "Voronoi_volume_A3": 14.4, "Bader_charge_e": -0.02, "moment_muB": 0.0}, "top_over_its_two_ends_eV": {"r²SCAN": [0.67, 0.73]}, "top_over_the_lowest_form_eV": {"r²SCAN": 0.74}}], "lowest_route_in_any_direction": {"hops_in_a_repeat": 5, "repeat_A": 2.53, "highest_hop": 2, "migration_barrier_eV": {"r²SCAN": 0.74, "PBEsol": 0.74, "RPBE": 0.63}}}, {"defect": "Ti as an interstitial, or on a site beside an interstitial Cu atom", "not_calculated": "The learned potential put this defect's forms, and any routes that it found, over 1 eV above another's."}], "at_the_interface": [{"defect": "Ti on a site", "searched": {"PET-MAD": {"starts": 20, "forms": 4}, "r²SCAN": {"forms": 4}}, "forms": [{"form": "A", "Ti": {"height_A": -1.1, "neighbours_A": {"Cu": [2.52, 2.58, 2.58, 2.59, 2.6, 2.6, 2.61, 2.62, 2.64], "Ti": [2.57]}, "next_atom_beyond_those_A": 3.14, "Voronoi_volume_A3": 13.3, "from_the_nearest_Cu_site_A": 0.12, "moment_muB": 0.38}, "over_the_lowest_form_eV": {"r²SCAN": 0.0}}, {"form": "B", "Ti": {"height_A": -1.15, "neighbours_A": {"Cu": [2.47, 2.47, 2.47, 2.6, 2.6, 2.6, 2.66, 2.66, 2.66], "Ti": [2.84, 2.85, 2.85]}, "next_atom_beyond_those_A": 3.56, "Voronoi_volume_A3": 12.9, "from_the_nearest_Cu_site_A": 0.07, "moment_muB": 0.0}, "over_the_lowest_form_eV": {"r²SCAN": 0.04}}, {"form": "C", "Ti": {"height_A": -3.2, "neighbours_A": {"Cu": [2.54, 2.54, 2.54, 2.58, 2.58, 2.58, 2.58, 2.58, 2.59, 2.59, 2.59, 2.59]}, "next_atom_beyond_those_A": 3.57, "Voronoi_volume_A3": 12.1, "from_the_nearest_Cu_site_A": 0.03, "moment_muB": 0.0}, "over_the_lowest_form_eV": {"r²SCAN": 0.08}}], "lowest_form_over_the_lowest_state_of_Ti_here_eV": {"r²SCAN": 0.0, "PBEsol": 0.0, "RPBE": 0.0}}, {"defect": "Ti in place of Cu, with one Cu vacancy", "searched": {"PET-MAD": {"starts": 96, "forms": 49, "paths": 268}, "r²SCAN": {"forms": 16, "paths": 12, "further_tops_looked_at": 21}}, "forms": [{"form": "A", "Ti": {"height_A": -1.07, "neighbours_A": {"Cu": [2.53, 2.53, 2.55, 2.56, 2.57, 2.61, 2.72, 2.77], "Ti": [2.73, 2.75]}, "next_atom_beyond_those_A": 3.08, "Voronoi_volume_A3": 13.9, "from_the_nearest_Cu_site_A": 0.43, "moment_muB": 0.0}, "emptiest_Cu_site_before_it_was_emptied": {"height_A": -1.15, "neighbours_A": {"Cu": [2.42, 2.5, 2.53, 2.53, 2.54, 2.54, 2.54, 2.58, 2.64], "Ti": [2.49]}, "next_atom_beyond_those_A": 3.13, "Voronoi_volume_A3": 12.5}, "nearest_atom_to_that_site_now_A": 1.77, "Ti_to_that_A": 1.99, "over_the_lowest_form_eV": {"r²SCAN": 0.0}}, {"form": "B", "Ti": {"height_A": -1.06, "neighbours_A": {"Cu": [2.54, 2.55, 2.56, 2.57, 2.58, 2.61, 2.64, 2.66, 2.68], "Ti": [2.66, 2.85]}, "next_atom_beyond_those_A": 3.22, "Voronoi_volume_A3": 13.4, "from_the_nearest_Cu_site_A": 0.37, "moment_muB": 0.17}, "emptiest_Cu_site_before_it_was_emptied": {"height_A": -1.15, "neighbours_A": {"Cu": [2.42, 2.5, 2.53, 2.53, 2.54, 2.54, 2.54, 2.58, 2.64], "Ti": [2.49]}, "next_atom_beyond_those_A": 3.13, "Voronoi_volume_A3": 12.5}, "nearest_atom_to_that_site_now_A": 1.65, "Ti_to_that_A": 3.95, "host_atoms_well_off_their_sites": 1, "over_the_lowest_form_eV": {"r²SCAN": 0.08}}, {"form": "C", "Ti": {"height_A": -1.06, "neighbours_A": {"Cu": [2.53, 2.55, 2.56, 2.57, 2.58, 2.59, 2.71, 2.72], "Ti": [2.66, 2.85, 3.1]}, "next_atom_beyond_those_A": 3.2, "Voronoi_volume_A3": 14.0, "from_the_nearest_Cu_site_A": 0.37, "moment_muB": 0.0}, "emptiest_Cu_site_before_it_was_emptied": {"height_A": -1.15, "neighbours_A": {"Cu": [2.42, 2.5, 2.53, 2.53, 2.54, 2.54, 2.54, 2.58, 2.64], "Ti": [2.49]}, "next_atom_beyond_those_A": 3.13, "Voronoi_volume_A3": 12.5}, "nearest_atom_to_that_site_now_A": 1.88, "Ti_to_that_A": 2.28, "over_the_lowest_form_eV": {"r²SCAN": 0.12}}, {"form": "D", "Ti": {"height_A": -1.07, "neighbours_A": {"Cu": [2.54, 2.55, 2.55, 2.56, 2.57, 2.64, 2.67, 2.7], "Ti": [2.66, 2.86, 3.1]}, "next_atom_beyond_those_A": 3.21, "Voronoi_volume_A3": 14.0, "from_the_nearest_Cu_site_A": 0.36, "moment_muB": 0.0}, "emptiest_Cu_site_before_it_was_emptied": {"height_A": -1.15, "neighbours_A": {"Cu": [2.42, 2.5, 2.53, 2.53, 2.54, 2.54, 2.54, 2.58, 2.64], "Ti": [2.49]}, "next_atom_beyond_those_A": 3.13, "Voronoi_volume_A3": 12.5}, "nearest_atom_to_that_site_now_A": 1.86, "Ti_to_that_A": 2.28, "over_the_lowest_form_eV": {"r²SCAN": 0.12}}, {"form": "E", "Ti": {"height_A": -1.1, "neighbours_A": {"Cu": [2.5, 2.55, 2.6, 2.6, 2.6, 2.64, 2.66, 2.71, 2.74], "Ti": [2.57, 3.08, 3.08]}, "next_atom_beyond_those_A": 3.45, "Voronoi_volume_A3": 13.6, "from_the_nearest_Cu_site_A": 0.08, "moment_muB": 0.37}, "emptiest_Cu_site_before_it_was_emptied": {"height_A": -1.08, "neighbours_A": {"Cu": [2.42, 2.42, 2.42, 2.59, 2.59, 2.59, 2.64, 2.64, 2.64], "Ti": [2.75, 2.75, 2.75]}, "next_atom_beyond_those_A": 3.63, "Voronoi_volume_A3": 12.3}, "nearest_atom_to_that_site_now_A": 2.05, "Ti_to_that_A": 4.37, "over_the_lowest_form_eV": {"r²SCAN": 0.68}}], "main_hops": [{"hop": 1, "between_forms": ["C", "E"], "atoms_that_move_A": [["Ti", 2.3], ["Cu", 2.29]], "Ti_at_the_top": {"height_A": -1.13, "neighbours_A": {"Cu": [2.45, 2.45, 2.49, 2.7, 2.75], "Ti": [2.68, 2.72]}, "next_atom_beyond_those_A": 3.03, "Voronoi_volume_A3": 15.9, "moment_muB": 0.88}, "top_over_its_two_ends_eV": {"r²SCAN": [0.74, 0.19]}, "top_over_the_lowest_form_eV": {"r²SCAN": 0.87}}, {"hop": 2, "between_forms": ["C", "E"], "atoms_that_move_A": [["Cu", 2.98]], "Cu_at_the_top": {"height_A": -1.1, "neighbours_A": {"Cu": [2.31, 2.34, 2.39, 2.47, 2.59, 2.73], "Ti": [2.48]}, "next_atom_beyond_those_A": 2.93, "Voronoi_volume_A3": 13.5, "moment_muB": 0.0}, "top_over_its_two_ends_eV": {"r²SCAN": [0.75, 0.2]}, "top_over_the_lowest_form_eV": {"r²SCAN": 0.88}}, {"hop": 3, "between_forms": ["one that isn't listed", "one that isn't listed"], "atoms_that_move_A": [["Cu", 2.16]], "Cu_at_the_top": {"height_A": -2.11, "neighbours_A": {"Cu": [2.35, 2.35, 2.37, 2.38]}, "next_atom_beyond_those_A": 2.66, "Voronoi_volume_A3": 14.0, "moment_muB": 0.0}, "top_over_the_lowest_form_eV": {"r²SCAN": 0.88}}, {"hop": 4, "between_forms": ["D", "E"], "atoms_that_move_A": [["Ti", 2.29], ["Cu", 2.21]], "Ti_at_the_top": {"height_A": -1.12, "neighbours_A": {"Cu": [2.43, 2.44, 2.5, 2.73, 2.82], "Ti": [2.68, 2.71]}, "next_atom_beyond_those_A": 3.17, "Voronoi_volume_A3": 16.0, "moment_muB": 0.89}, "top_over_its_two_ends_eV": {"r²SCAN": [0.78, 0.22]}, "top_over_the_lowest_form_eV": {"r²SCAN": 0.9}}], "lowest_route_along_[-101]": {"hops_in_a_repeat": 18, "repeat_A": {"[-101]": 2.53, "[1-21]": 4.38}, "highest_hop": 4, "migration_barrier_eV": {"r²SCAN": 0.9, "PBEsol": 0.98, "RPBE": 0.81}}, "lowest_route_along_[1-21]": {"hops_in_a_repeat": 18, "repeat_A": {"[-101]": 2.53, "[1-21]": 4.38}, "highest_hop": 4, "migration_barrier_eV": {"r²SCAN": 0.9, "PBEsol": 0.98, "RPBE": 0.81}}}, {"defect": "Ti as an interstitial, or on a site beside an interstitial Cu atom", "searched": {"PET-MAD": {"starts": 111, "forms": 38, "paths": 436}, "r²SCAN": {"forms": 8, "paths": 2, "further_tops_looked_at": 7}}, "forms": [{"form": "A", "Ti": {"height_A": -1.1, "neighbours_A": {"Cu": [2.5, 2.51, 2.54, 2.6, 2.62, 2.65, 2.66, 2.68, 2.69, 2.92], "Ti": [2.84, 2.86, 2.91]}, "next_atom_beyond_those_A": 3.63, "Voronoi_volume_A3": 13.2, "from_the_nearest_Cu_site_A": 0.17, "moment_muB": 0.01}, "Cu_atom_farthest_off_a_site": {"height_A": 0.32, "neighbours_A": {"Cu": [2.28, 2.29, 2.39], "Ti": [2.29, 2.31, 2.36]}, "next_atom_beyond_those_A": 2.88, "Voronoi_volume_A3": 12.2, "from_the_nearest_Cu_site_A": 2.0}, "Ti_to_that_A": 2.92, "host_atoms_well_off_their_sites": 1, "over_the_lowest_form_eV": {"r²SCAN": 0.0}}, {"form": "B", "Ti": {"height_A": -1.17, "neighbours_A": {"Cu": [2.44, 2.53, 2.53, 2.55, 2.55, 2.56, 2.62, 2.63, 2.71, 2.71], "Ti": [2.94, 3.0]}, "next_atom_beyond_those_A": 3.44, "Voronoi_volume_A3": 13.0, "from_the_nearest_Cu_site_A": 0.19, "moment_muB": 0.0}, "Cu_atom_farthest_off_a_site": {"height_A": 0.53, "neighbours_A": {"Ti": [2.28, 2.3, 2.35, 2.44, 2.71], "Cu": [2.34, 2.37]}, "next_atom_beyond_those_A": 3.12, "Voronoi_volume_A3": 12.5, "from_the_nearest_Cu_site_A": 2.17}, "Ti_to_that_A": 2.44, "host_atoms_well_off_their_sites": 1, "over_the_lowest_form_eV": {"r²SCAN": 0.03}}, {"form": "C", "Ti": {"height_A": -1.12, "neighbours_A": {"Cu": [2.5, 2.51, 2.53, 2.59, 2.63, 2.64, 2.68, 2.69, 2.71, 2.86], "Ti": [2.84, 2.88, 2.95]}, "next_atom_beyond_those_A": 3.5, "Voronoi_volume_A3": 13.3, "from_the_nearest_Cu_site_A": 0.19, "moment_muB": 0.01}, "Cu_atom_farthest_off_a_site": {"height_A": 0.31, "neighbours_A": {"Cu": [2.28, 2.29, 2.4], "Ti": [2.28, 2.31, 2.38]}, "next_atom_beyond_those_A": 2.86, "Voronoi_volume_A3": 12.2, "from_the_nearest_Cu_site_A": 1.98}, "Ti_to_that_A": 2.86, "host_atoms_well_off_their_sites": 1, "over_the_lowest_form_eV": {"r²SCAN": 0.06}}, {"form": "D", "Ti": {"height_A": -1.14, "neighbours_A": {"Cu": [2.44, 2.52, 2.53, 2.54, 2.56, 2.57, 2.6, 2.68, 2.71, 2.72], "Ti": [2.95, 2.98]}, "next_atom_beyond_those_A": 3.38, "Voronoi_volume_A3": 13.1, "from_the_nearest_Cu_site_A": 0.22, "moment_muB": 0.01}, "Cu_atom_farthest_off_a_site": {"height_A": 0.56, "neighbours_A": {"Ti": [2.29, 2.31, 2.35, 2.44, 2.69], "Cu": [2.34, 2.37]}, "next_atom_beyond_those_A": 3.09, "Voronoi_volume_A3": 12.6, "from_the_nearest_Cu_site_A": 2.18}, "Ti_to_that_A": 2.44, "host_atoms_well_off_their_sites": 1, "over_the_lowest_form_eV": {"r²SCAN": 0.12}}], "main_hops": [{"hop": 1, "between_forms": ["D", "B"], "atoms_that_move_A": [["Ti", 2.55], ["Cu", 2.36], ["Cu", 2.35], ["Ti", 0.96], ["Ti", 0.88], ["Ti", 0.81]], "Ti_at_the_top": {"height_A": -1.38, "neighbours_A": {"Cu": [2.32, 2.43, 2.44, 2.44, 2.46, 2.5, 2.52, 2.64, 2.87, 3.05], "Ti": [2.69]}, "next_atom_beyond_those_A": 3.55, "Voronoi_volume_A3": 12.2, "moment_muB": 0.15}, "top_over_its_two_ends_eV": {"r²SCAN": [1.03, 1.12]}, "top_over_the_lowest_form_eV": {"r²SCAN": 1.16}}], "lowest_route_along_[-101]": {"hops_in_a_repeat": 4, "repeat_A": {"[-101]": 5.06, "[1-21]": 0.0}, "highest_hop": 1, "migration_barrier_eV": {"r²SCAN": 1.16, "PBEsol": 1.29, "RPBE": 0.96}}, "lowest_route_along_[1-21]": {"hops_in_a_repeat": 4, "repeat_A": {"[-101]": 2.53, "[1-21]": 4.38}, "highest_hop": 1, "migration_barrier_eV": {"r²SCAN": 1.16, "PBEsol": 1.29, "RPBE": 0.96}}}], "result": {"in the perfect crystal": {"carried_in_r²SCAN_by": "Ti in place of Cu, with one Cu vacancy", "activation_energy_eV": {"r²SCAN": 1.87, "PBEsol": 1.97, "RPBE": 1.62}}, "along [-101]": {"carried_in_r²SCAN_by": "Ti in place of Cu, with one Cu vacancy", "activation_energy_eV": {"r²SCAN": 1.41, "PBEsol": 1.55, "RPBE": 1.36}}, "along [1-21]": {"carried_in_r²SCAN_by": "Ti in place of Cu, with one Cu vacancy", "activation_energy_eV": {"r²SCAN": 1.41, "PBEsol": 1.55, "RPBE": 1.36}}, "segregation_energy_eV_negative_if_bound": {"r²SCAN": -0.1, "PBEsol": -0.09, "RPBE": -0.13}, "easiest_top_over_the_lowest_state_in_the_perfect_crystal_eV": {"r²SCAN": 1.3, "PBEsol": 1.47, "RPBE": 1.23}, "easiest_direction_less_the_perfect_crystal_eV": {"r²SCAN": -0.46, "PBEsol": -0.42, "RPBE": -0.26}, "agreement": "The methods agree on the sign. In r²SCAN, PBEsol and RPBE the activation energy is lower along the interface. They span 0.20 eV, or 43% of the largest.", "with_the_segregation_energy_counted": {"about": "That difference plus the segregation energy is the change in the activation energy of the flux of Ti, while it's dilute and in equilibrium with the perfect crystal. A strongly bound one soon fills its sites, and then gains less.", "easiest_direction_less_the_perfect_crystal_eV": {"r²SCAN": -0.57, "PBEsol": -0.51, "RPBE": -0.39}, "agreement": "The methods agree on the sign. In r²SCAN, PBEsol and RPBE that flux has a lower activation energy along the interface. They span 0.18 eV, or 32% of the largest."}, "log10_rates": {"about": "The common logarithm of (kT/h) exp(−E/kT), per second, with that activation energy as E. The prefactor is assumed, and entropies and correlation are left out, so it may be off by a few powers of ten.", "at_100_C": {"easiest direction": {"r²SCAN": -6.2, "PBEsol": -8.0, "RPBE": -5.5, "spread": 2.5}, "perfect crystal": {"r²SCAN": -12.4, "PBEsol": -13.7, "RPBE": -9.0, "spread": 4.7}}, "at_400_C": {"easiest direction": {"r²SCAN": 2.6, "PBEsol": 1.5, "RPBE": 3.0, "spread": 1.5}, "perfect crystal": {"r²SCAN": -0.9, "PBEsol": -1.6, "RPBE": 1.0, "spread": 2.6}}}}, "structures": {"of": "Ti in place of Cu, with one Cu vacancy, at the interface, relaxed in r²SCAN", "cell_A": [[7.5846, 4.379, 0.0], [-7.5846, 4.379, 0.0], [0.0, 0.0, 23.9018]], "interface_at_z_A": 11.95, "symbols": "Ti Ti Ti Ti Ti Ti Ti Ti Ti Cu Cu Cu Cu Cu Cu Cu Cu Cu Cu Cu Cu Ti Ti Ti Ti Ti Ti Ti Ti Ti Ti Ti Ti Ti Ti Ti Ti Ti Ti Ti Ti Ti Ti Ti Ti Ti Ti Ti Cu Cu Cu Cu Cu Cu Cu Cu Cu Cu Cu Cu Cu Cu Cu Cu Cu Cu Cu Cu Cu Cu Cu Cu Cu Cu Cu Cu Cu Cu Cu Cu Cu Cu Cu Cu Cu Cu Cu Cu Cu Cu Cu Cu Cu Cu Cu Cu Cu Cu Cu Cu Cu Cu Cu Cu Cu Cu Cu Cu Cu Cu Cu Cu Cu Cu Cu Cu Cu Cu Ti", "lowest_form_A": [[1.73, 2.94, 19.98], [-0.8, 1.48, 19.98], [1.73, 0.02, 19.99], [-0.8, 7.32, 19.98], [-3.32, 5.86, 19.98], [-0.8, 4.4, 19.99], [4.26, 7.32, 19.98], [1.73, 5.86, 19.98], [4.26, 4.4, 19.99], [0.47, 2.21, 22.22], [1.73, 0.02, 22.43], [4.26, 0.02, 22.22], [3.0, 2.22, 22.22], [-2.05, 6.59, 22.22], [-0.8, 4.4, 22.43], [1.73, 4.4, 22.22], [0.47, 6.6, 22.22], [3.0, 6.59, 22.22], [4.26, 4.4, 22.43], [6.78, 4.4, 22.22], [5.52, 6.6, 22.22], [2.6, 1.31, 13.24], [0.2, -0.08, 13.22], [0.2, 2.72, 12.43], [1.7, 2.88, 15.26], [-0.71, 1.49, 15.26], [1.8, -0.09, 15.48], [2.6, 1.46, 17.75], [0.06, -0.0, 17.75], [0.06, 2.92, 17.7], [0.14, 5.69, 13.09], [-2.35, 4.24, 13.08], [-2.44, 7.26, 13.07], [-0.78, 7.22, 15.33], [-3.22, 5.8, 15.33], [-0.7, 4.25, 15.26], [0.06, 5.82, 17.74], [-2.44, 4.38, 17.74], [-2.46, 7.3, 17.77], [5.16, 5.76, 13.11], [2.65, 4.31, 13.12], [2.61, 7.29, 13.09], [4.27, 7.26, 15.34], [1.8, 5.83, 15.34], [4.33, 4.29, 15.35], [5.12, 5.82, 17.74], [2.6, 4.37, 17.74], [2.6, 7.29, 17.77], [1.71, 1.55, 0.48], [0.46, 3.71, 0.5], [-2.1, 3.71, 0.49], [-0.82, 1.54, 0.45], [2.96, 0.84, 2.54], [1.69, 3.03, 2.56], [-0.84, 3.03, 2.55], [0.42, 0.85, 2.54], [4.2, 0.16, 4.61], [2.93, 2.34, 4.62], [0.4, 2.34, 4.63], [1.67, 0.16, 4.6], [-2.13, 3.84, 6.68], [-0.9, 1.66, 6.68], [1.64, 1.66, 6.69], [0.39, 3.84, 6.73], [-0.88, 3.14, 8.8], [0.32, 0.97, 8.72], [2.9, 0.99, 8.73], [1.61, 3.12, 8.87], [4.08, 0.32, 10.86], [2.92, 2.58, 10.96], [-0.82, 5.93, 0.48], [-2.06, 8.09, 0.5], [-4.63, 8.09, 0.49], [-3.35, 5.91, 0.45], [0.43, 5.22, 2.54], [-0.84, 7.41, 2.56], [-3.37, 7.41, 2.54], [-2.1, 5.22, 2.54], [1.66, 4.53, 4.62], [0.4, 6.72, 4.61], [-2.12, 6.72, 4.6], [-0.85, 4.53, 4.62], [-4.68, 8.2, 6.69], [-3.39, 6.04, 6.66], [-0.88, 6.04, 6.68], [-2.15, 8.22, 6.69], [-3.43, 7.53, 8.75], [-2.15, 5.32, 8.72], [0.36, 5.36, 8.76], [-0.87, 7.56, 8.74], [-2.12, 6.8, 10.7], [-0.92, 4.67, 10.85], [1.53, 4.68, 10.86], [0.38, 6.93, 10.88], [4.24, 5.93, 0.48], [2.99, 8.09, 0.49], [0.43, 8.09, 0.49], [1.71, 5.91, 0.45], [5.48, 5.22, 2.54], [4.22, 7.41, 2.56], [1.69, 7.41, 2.54], [2.95, 5.22, 2.54], [6.72, 4.54, 4.61], [5.45, 6.72, 4.61], [2.93, 6.72, 4.61], [4.19, 4.53, 4.62], [0.39, 8.23, 6.66], [1.65, 6.03, 6.67], [4.17, 6.03, 6.69], [2.92, 8.23, 6.66], [1.64, 7.54, 8.71], [2.87, 5.3, 8.73], [5.4, 5.36, 8.78], [4.17, 7.55, 8.73], [2.92, 6.77, 10.7], [4.14, 4.66, 10.89], [6.58, 4.72, 10.92], [5.42, 6.94, 10.85], [1.55, 0.42, 10.88]], "top_of_the_easiest_route_A": [[1.73, 2.94, 19.98], [-0.8, 1.48, 19.98], [1.73, 0.02, 19.99], [-0.8, 7.32, 19.98], [-3.32, 5.86, 19.98], [-0.8, 4.4, 19.99], [4.26, 7.32, 19.98], [1.73, 5.86, 19.98], [4.26, 4.4, 19.99], [0.47, 2.21, 22.22], [1.73, 0.02, 22.43], [4.26, 0.02, 22.22], [3.0, 2.22, 22.22], [-2.05, 6.59, 22.22], [-0.8, 4.4, 22.43], [1.73, 4.4, 22.22], [0.47, 6.6, 22.22], [3.0, 6.59, 22.22], [4.26, 4.4, 22.43], [6.78, 4.4, 22.22], [5.52, 6.6, 22.22], [2.49, 1.48, 13.12], [0.03, -0.1, 13.1], [-0.06, 2.85, 13.09], [1.68, 2.98, 15.34], [-0.84, 1.43, 15.32], [1.67, 0.02, 15.35], [2.55, 1.47, 17.74], [0.04, 0.01, 17.75], [0.02, 2.93, 17.74], [-0.01, 5.74, 13.12], [-2.48, 4.38, 13.1], [-2.57, 7.31, 13.1], [-0.85, 7.29, 15.33], [-3.36, 5.82, 15.33], [-0.85, 4.35, 15.37], [0.03, 5.83, 17.74], [-2.48, 4.39, 17.75], [-2.5, 7.32, 17.75], [5.0, 5.8, 13.09], [2.54, 4.43, 12.99], [2.52, 7.38, 13.07], [4.21, 7.31, 15.32], [1.72, 5.87, 15.3], [4.18, 4.36, 15.34], [5.08, 5.84, 17.74], [2.57, 4.4, 17.73], [2.55, 7.33, 17.75], [1.76, 1.51, 0.48], [0.51, 3.68, 0.48], [-2.05, 3.67, 0.49], [-0.76, 1.5, 0.44], [3.05, 0.77, 2.53], [1.78, 2.96, 2.55], [-0.74, 2.96, 2.54], [0.52, 0.77, 2.53], [4.33, 0.05, 4.61], [3.08, 2.24, 4.58], [0.54, 2.25, 4.6], [1.81, 0.03, 4.58], [-1.97, 3.71, 6.69], [-0.69, 1.54, 6.68], [1.84, 1.49, 6.6], [0.56, 3.72, 6.67], [-0.64, 3.02, 8.78], [0.6, 0.86, 8.74], [3.1, 0.79, 8.73], [1.94, 2.94, 8.55], [1.7, 0.3, 10.91], [4.1, -0.11, 10.82], [3.43, 2.19, 10.84], [-0.77, 5.89, 0.49], [-2.01, 8.05, 0.48], [-4.58, 8.05, 0.49], [-3.29, 5.87, 0.44], [0.52, 5.15, 2.54], [-0.74, 7.34, 2.56], [-3.27, 7.34, 2.52], [-2.01, 5.15, 2.54], [1.81, 4.44, 4.6], [0.54, 6.61, 4.63], [-1.98, 6.62, 4.61], [-0.73, 4.43, 4.62], [-4.45, 8.1, 6.6], [-3.22, 5.9, 6.67], [-0.71, 5.9, 6.71], [-1.94, 8.1, 6.66], [-3.15, 7.38, 8.71], [-1.98, 5.17, 8.79], [-0.62, 7.4, 8.74], [-1.72, 6.72, 10.82], [-0.92, 4.54, 10.93], [0.58, 5.18, 8.84], [0.72, 6.72, 10.9], [4.29, 5.89, 0.48], [3.04, 8.05, 0.48], [0.48, 8.05, 0.49], [1.76, 5.87, 0.45], [5.59, 5.16, 2.53], [4.31, 7.34, 2.56], [1.78, 7.33, 2.54], [3.05, 5.15, 2.54], [6.88, 4.44, 4.61], [5.61, 6.62, 4.61], [3.07, 6.61, 4.62], [4.36, 4.44, 4.58], [0.58, 8.09, 6.68], [1.82, 5.9, 6.72], [4.36, 5.89, 6.66], [3.1, 8.08, 6.68], [1.88, 7.38, 8.8], [3.09, 5.11, 8.74], [5.62, 5.2, 8.72], [4.37, 7.32, 8.74], [3.13, 6.38, 10.84], [4.41, 4.39, 10.86], [6.85, 4.62, 10.77], [5.69, 6.73, 10.84], [1.26, 3.43, 10.83]]}, "notes_on_the_results": {"doubts": ["For Ti as an interstitial, or on a site beside an interstitial Cu atom, at the interface: in this narrow cell its displaced atoms can form a row that closes on its own image, which is no lone defect. Such forms were set aside, with the hops whose proposed paths pass them, though one such form lies 0.70 eV lower in r²SCAN, at the relaxations' settings. ", "For Ti as an interstitial, or on a site beside an interstitial Cu atom, at the interface: the host can rebuild around it into a structure that is 0.23 eV lower in r²SCAN, at the relaxations' settings. That was set aside, so its forms here are only metastable, and a route through rebuilt ones might have a lower top.", "For Ti as an interstitial, or on a site beside an interstitial Cu atom, at the interface: its highest hop along [-101] moves 6 atoms at once, by 9.9 Å in all, in a cell only 8.8 Å wide, so its barrier may depend on that width.", "For Ti as an interstitial, or on a site beside an interstitial Cu atom, at the interface: its highest hop along [1-21] moves 6 atoms at once, by 9.9 Å in all, in a cell only 8.8 Å wide, so its barrier may depend on that width."]}, "run_times": ["search for forms and paths on the learned potential PET-MAD, 28 runs (107 to 121 atoms): 2 to 3,021 s each on 8 vCPUs (AMD EPYC, Intel Xeon).", "search for forms and paths on the learned potential PET-MAD, 3 runs (119 to 121 atoms): 1,310 to 3,297 s each on 16 vCPUs (AMD EPYC, Intel Xeon).", "force constants on the learned potential PET-MAD, from which DFT's optimiser starts, 27 runs (119 to 121 atoms): 32 to 189 s each on 8 vCPUs (AMD EPYC, Intel Xeon).", "r²SCAN relaxations of forms, paths and saddles in the DFT code, 35 runs (119 to 121 atoms): 12 to 624 s each on one H100.", "r²SCAN single point, with a search for lower electronic states, in the DFT code, 23 runs (107 to 121 atoms): 27 to 128 s each on one H100.", "PBEsol stresses of the perfect crystal, for its lattice, in the DFT code (1 atoms): 4 s on 16 vCPUs (AMD EPYC).", "PBEsol single point, with a search for lower electronic states, in the DFT code, 12 runs (107 to 121 atoms): 21 to 41 s each on one H100.", "RPBE stresses of the perfect crystal, for its lattice, in the DFT code (1 atoms): 5 s on 16 vCPUs (AMD EPYC).", "RPBE single point, with a search for lower electronic states, in the DFT code, 12 runs (107 to 121 atoms): 21 to 31 s each on one H100.", "r²SCAN single point, with a search for lower electronic states, in the DFT code (120 atoms): 58 s on one H200.", "PBEsol single point, with a search for lower electronic states, in the DFT code (120 atoms): 21 s on one H200.", "RPBE single point, with a search for lower electronic states, in the DFT code (120 atoms): 23 s on one H200.", "r²SCAN relaxations of forms, paths and saddles in the DFT code, 12 runs (107 to 108 atoms): 187 to 1,778 s each on 8 vCPUs (AMD EPYC, AMD EPYC 9755).", "r²SCAN single point, with a search for lower electronic states, in the DFT code, 2 runs (108 atoms): 371 to 647 s each on 16 vCPUs (AMD EPYC, Intel Xeon 6975P-C).", "PBEsol single point, with a search for lower electronic states, in the DFT code (108 atoms): 311 s on 8 vCPUs (AMD EPYC).", "RPBE single point, with a search for lower electronic states, in the DFT code (108 atoms): 339 s on 8 vCPUs (AMD EPYC)."]}